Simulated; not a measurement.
{"formula": "Sr2AlTaO6", "space_group": "P4/mmm", "property": "phonon spectrum", "method": {"name": "harmonic phonons by finite displacements in r²SCAN", "program": "Our DFT code for the forces and phonopy 4.13 for the interpolation, with our own scripts for the force constants and sums", "known_error": "In our tests of r²SCAN, 11 of 136 crystals with a measured structure had an imaginary mode, and in 7 crystals whose lowest mode was at 20i to 73i cm⁻¹, VASP's lay within 9 cm⁻¹ of it."}, "notes": ["The force constants are from frozen waves at 7 distinct wavevectors, on a superlattice that is at least 11 Å across.", "The LO–TO splitting is from Born charges and ε∞ found by perturbation theory in our DFT code with r²SCAN.", "The optical frequencies at Γ are without the shift of the longitudinal modes.", "The zone's boundary is listed only where a wave doubles the cell.", "The dispersion's lines are in the reciprocal axes of the conventional cell, and run from Γ up to the wave that doubles the primitive cell. A point with * is interpolated, which is least sure for the lowest branches, and can make a real mode imaginary. At ζ = 0 the longitudinal modes have their shift for that direction.", "A negative frequency is an imaginary one.", "The values leave out spin–orbit coupling.", "The remaining notes are on the crystal's structure and ground state.", "The gap in r²SCAN is typically 20 to 30% too narrow, by our tests."], "caution": "Some of these results are doubtful; see the notes after them.", "structure": {"cell": {"a": 3.927, "c": 7.808}, "sites": [["Sr", "2g", 0, 0, 0.2163], ["Al", "1c", 0.5, 0.5, 0], ["Ta", "1d", 0.5, 0.5, 0.5], ["O", "2e", 0, 0.5, 0.5], ["O", "2f", 0, 0.5, 0], ["O", "2h", 0.5, 0.5, 0.2493]], "relaxed_in": "r²SCAN", "starting_structure": "a calculated one from the Alexandria database"}, "values": {"has_imaginary_modes": true, "most_imaginary_frequency_cm-1": -158, "most_imaginary_at": "M", "highest_frequency_cm-1": 985, "optical_frequencies_at_gamma_cm-1": [96, 96, 115, 115, 137, 139, 139, 198, 198, 202, 248, 274, 305, 305, 314, 343, 343, 349, 357, 357, 492, 539, 539, 645, 645, 662, 783], "highest_longitudinal_frequency_at_gamma_cm-1": 822, "frequencies_at_zone_boundary_cm-1": {"M": [-158, 44, 44, 121, 121, 124, 140, 140, 162, 165, 223, 247, 247, 319, 336, 336, 349, 349, 405, 422, 456, 456, 480, 480, 514, 524, 609, 704, 733, 982], "A": [-157, 118, 118, 124, 132, 132, 149, 149, 164, 189, 202, 202, 223, 305, 305, 319, 395, 395, 401, 425, 438, 438, 458, 484, 484, 512, 670, 704, 714, 985], "X": [57, 86, 113, 113, 116, 126, 130, 143, 179, 208, 222, 259, 286, 290, 308, 332, 336, 343, 347, 388, 393, 443, 486, 488, 508, 570, 625, 632, 726, 933], "Z": [67, 67, 80, 80, 108, 108, 118, 127, 151, 151, 198, 222, 222, 251, 290, 290, 296, 336, 336, 348, 358, 358, 413, 541, 541, 603, 644, 644, 760, 793], "R": [88, 110, 111, 118, 122, 138, 145, 156, 160, 208, 209, 271, 290, 294, 303, 322, 326, 342, 343, 388, 417, 440, 451, 481, 512, 567, 631, 684, 697, 936]}, "dispersion_cm-1": {"(ζ, 0, 0)": {"ζ = 0": [0, 0, 0, 96, 101, 115, 115, 137, 139, 182, 198, 202, 248, 265, 274, 305, 314, 322, 343, 343, 349, 357, 487, 492, 539, 539, 645, 662, 783, 822], "ζ = 1/4*": [76, 79, 111, 114, 115, 128, 132, 154, 177, 188, 200, 228, 234, 287, 295, 309, 321, 331, 345, 358, 366, 414, 488, 498, 527, 542, 645, 648, 749, 895], "ζ = 1/2": [57, 86, 113, 113, 116, 126, 130, 143, 179, 208, 222, 259, 286, 290, 308, 332, 336, 343, 347, 388, 393, 443, 486, 488, 508, 570, 625, 632, 726, 933]}, "(ζ, ζ, 0)": {"ζ = 0": [0, 0, 0, 96, 101, 115, 115, 137, 139, 182, 198, 202, 248, 265, 274, 305, 314, 322, 343, 343, 349, 357, 487, 492, 539, 539, 645, 662, 783, 822], "ζ = 1/4*": [84, 100, 105, 112, 128, 132, 139, 151, 169, 197, 198, 211, 234, 291, 312, 314, 326, 364, 379, 392, 395, 426, 479, 482, 519, 543, 633, 685, 742, 930], "ζ = 1/2": [-158, 44, 44, 121, 121, 124, 140, 140, 162, 165, 223, 247, 247, 319, 336, 336, 349, 349, 405, 422, 456, 456, 480, 480, 514, 524, 609, 704, 733, 982]}, "(0, 0, ζ)": {"ζ = 0": [0, 0, 0, 96, 96, 115, 115, 139, 139, 152, 198, 198, 202, 248, 303, 305, 305, 343, 343, 349, 357, 357, 415, 539, 539, 604, 645, 645, 768, 783], "ζ = 1/4*": [42, 42, 70, 92, 92, 110, 110, 146, 146, 148, 199, 208, 208, 250, 299, 300, 300, 339, 339, 348, 358, 358, 414, 540, 540, 604, 645, 645, 763, 789], "ζ = 1/2": [67, 67, 80, 80, 108, 108, 118, 127, 151, 151, 198, 222, 222, 251, 290, 290, 296, 336, 336, 348, 358, 358, 413, 541, 541, 603, 644, 644, 760, 793]}}, "density_of_states": {"bin_width_cm-1": 50, "percent_of_modes": [0, 5, 19, 8, 8, 7, 9, 10, 6, 6, 6, 1, 2, 4, 3, 0, 0, 1, 2, 1], "percent_imaginary": 0.7}, "mean_frequency_cm-1": null, "zero_point_energy_meV_per_atom": null, "vibrational_entropy_J_per_K_mol_atoms": null, "isochoric_heat_capacity_J_per_K_mol_atoms": null}, "ground_state": {"method": "r²SCAN", "program": "our DFT code", "energy_above_hull_meV_per_atom": 59, "magnetic_order": "none"}, "notes_on_the_results": {"notes": ["There are imaginary modes at 2 of the 7 wavevectors that were calculated. The lowest calculated mode is 158i cm⁻¹ at M. It has 100% of its kinetic energy on O, and moves the atoms mostly perpendicular to c. O moves furthest. So the crystal would distort at 0 K, unless zero-point motion prevents it. Heat can make such a structure stable, which harmonic phonons can't show.", "The sums over the modes don't count as values, since they need every mode to be real. With every imaginary mode, which is 0.7% of all, taken as a real one of the same size, the sums over the zone give a mean frequency of 338 cm⁻¹, a zero-point energy of 62.8 meV per atom, and at 298 K an entropy of 21.1 and a heat capacity of 19.5 J/(K·mol of atoms).", "The remaining notes are on the crystal's structure and ground state.", "The crystal lies 59 meV per atom above another structure of this formula, one from the Materials Project in space group Fm-3m."]}, "run_times": {"this_property": ["Our DFT code, r²SCAN single point, 13 runs (10 atoms, 256 k-points): 19 to 53 s each on 4 vCPUs (Intel Xeon), summing to 8.0 min.", "Our DFT code, r²SCAN single point, 30 runs: from 14 s (20 atoms, 128 k-points) to 51 s (40 atoms, 64 k-points) on 16 vCPUs, summing to 14 min.", "Our DFT code, r²SCAN DFPT permittivity and Born charges with their ground state (10 atoms, 128 k-points, further k-points of its own for the field's response): 17 s on 16 vCPUs (Intel Xeon).", "phonopy, phonon spectrum and thermal properties from given force constants (10 atoms): 2 s on 4 vCPUs (AMD EPYC).", "phonopy, phonon density of states from given force constants (10 atoms): 2 s on 4 vCPUs (AMD EPYC).", "phonopy, phonon dispersion from given force constants (10 atoms): 2 s on 4 vCPUs (AMD EPYC).", "Together these used 4.2 vCPU-hours."]}}